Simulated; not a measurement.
{"title": "On fluorinated α-Al₂O₃(0001), with 10.2 F per nm², one Al atom takes 2 Br in exchange for the surface's halide", "sort": "ligand exchange", "process": "A model of a step in thermal atomic layer etching. Materials and reagents are varied systematically, so this pair needn't be a known or workable etch.", "surface": "fluorinated α-Al₂O₃(0001), with 10.2 F per nm². The reacting atom is one of the top Al atoms, chosen for its bonds to F. As prepared it has 2 O and 2 F as neighbours, of which 1 F is terminal. But the starting surface here is a rebuilt form that a search found, 0.97 eV below the prepared one in r²SCAN+rVV10, in which the Al atom has moved 5.5 Å and has 3 F and 3 O as neighbours.", "notation": "Each energy is that of its equation's right side less the left, so it's negative where energy is released. What isn't in square brackets is a gas.", "series": [{"series": "On fluorides and fluorinated surfaces, a metal atom takes 2 Br in exchange for the surface's halide", "what_changes": "the surface", "here": "fluorinated α-Al₂O₃(0001), with 10.2 F per nm²"}, {"series": "On surfaces of Al₂O₃ that end in a halide, a metal atom takes 2 Br in exchange for the surface's halide", "what_changes": "the face or the site", "here": "fluorinated α-Al₂O₃(0001), with 10.2 F per nm²"}, {"series": "On fluorinated α-Al₂O₃(0001), with 10.2 F per nm², one Al atom takes 2 of an anionic ligand in exchange for the surface's halide", "what_changes": "the ligand", "here": "Br"}, {"series": "On fluorinated α-Al₂O₃(0001), with 10.2 F per nm², one Al atom takes one Br after another", "what_changes": "their number", "here": 2}], "method": {"slab": "The slab was cut from the bulk crystal, with 4 Al–O₃–Al layers, of which the lowest is held. Some of the top layer's O were each exchanged for two F, at places that were sought with the learned potential PET-MAD and ranked in r²SCAN+rVV10. Its back has the same ending, which is held too. For this record DFT relaxed all but the 42 held atoms of the slab's 154 (Al₅₆O₇₀F₂₈), in a periodic cell of 12.58 by 12.58 Å at 120° (1.37 nm²) that is 30 Å high.", "dft": "Plane-wave PAW DFT in our DFT code, with a cutoff of 570 eV (around which the plane waves fade out), the Γ point alone, Gaussian smearing of 0.02 eV and a dipole correction. Each gas is one molecule in a box, at the same cutoff. Structures were converged on r²SCAN+rVV10's own forces, to 0.03 eV/Å unless a doubt says otherwise, by our optimiser, in which a learned potential only chooses the next point. Each energy is then a single point with a search for lower electronic states, magnetic ones included. The values in HSE06-D3(BJ), rev-vdW-DF2, RPBE and ωB97M-V are such single points on r²SCAN+rVV10's structures, and not those methods' own minima or saddles. RPBE has no dispersion term, so can put a state that dispersion binds, as it does a large adsorbed molecule, far too high. The values on a finer k-mesh are single points on the same structures.", "search": "Each changed surface was searched with the potential PET-MAD-S 1.6, learned from r²SCAN without spin, with D3(BJ) added, in 432 to 672 relaxations from random starts, short hot dynamics, ligands placed anew and hops of anions. Only forms in which every ligand is whole and bonded to the reacting atom, and no other metal atom has moved by over 1.6 Å, were counted. Those counts include a deeper search, from new starts and with more moves of anions, for the starting surface, the surface with 1 Br on its Al atom and 1 F fewer, the surface with 2 Br on its Al atom and 2 F fewer and the surface without its Al atom and 3 F. The prepared surface stays the start unless DFT puts another form over 0.1 eV lower. A further search began from a form of the state before that DFT had relaxed. The vacancy was also searched without the limit on moves, which found nothing over 0.1 eV below the given form. More starts were then made from these states' forms and their relatives' (with other ligands, or more or fewer, on this slab or a like one), and most were first relaxed and ranked with a second learned potential. Such a start led DFT to the given form of [the starting surface] and [the surface without its Al atom and 3 F]. This record's counts and times leave out that ranking, and the starts that weren't kept. Molecules' shapes and spins were searched with the learned potential OrbMol-v2. DFT relaxed the lowest one or few of each, and its own lowest is given. A lower form may exist."}, "known_errors": ["This sort missed our check against the temperatures at which chlorosilanes and TiCl₄ begin to etch fluoride powders, which tests only an order. Over 17 cases, the energy of an atom's whole removal from one flat face in r²SCAN+rVV10 put 28 of 38 like pairs (74%) in the measured order, where the mark was 75% and chance gives 50%. Those cases rest on seven slabs, and no other ligand or sort of surface was tested.", "A search with twice the effort and another seed led DFT to a form of one of the changed surfaces over 0.1 eV lower in 11 of 46 repeated cases (by up to 1.33 eV). Those repeats were made without any deeper search. On halides, slabs with 1.5 to 2.1 times the atoms changed 12 cases' energies by 0.076 eV on average (2.1% of their mean size), and by at most 0.22. VASP, on the same structures and where it found the same total moments, changed 26 cases' energies by 0.035 eV on average (1.3% of their mean size), and by at most 0.18. A finer k-mesh changed 24 cases' energies by 0.007 eV on average (0.2% of their mean size), and by at most 0.08.", "With two or more ligands on the atom, one search alone can miss a far lower form. ", "Molecules and crystals passed our check of the changes between like cases, against measured or tabulated enthalpies, which include the vibrations that these energies lack. r²SCAN+rVV10's mean errors, with their shares of the enthalpies' mean size, were 0.17 eV (5%) for 19 sublimations of halides, 0.10 eV (9%) for 13 gaseous dimers and adducts, 0.31 eV (33%) for 9 gas reactions that each exchange two to four F for Cl (half of it from InF₃ alone) and 0.33 eV (35%) for 4 reactions that form gaseous acetylacetonates. In the first two groups its values mostly lie above the enthalpies. On r²SCAN+rVV10's structures the four shares were 4, 8, 50 and 52% in HSE06-D3(BJ); 11, 10, 39 and 46% in rev-vdW-DF2; 43, 42, 41 and 53% in RPBE; 4, 5, 35 and 24% in ωB97M-V.", "Energies are electronic ones, extrapolated to no smearing, with no zero-point, thermal or entropy terms and no spin–orbit coupling. They hold for this slab and coverage, and the slab's size wasn't varied for this case.", "These are differences between minima. No barrier was calculated, nor any decomposition of the ligands, and each gas is the one written molecule, though some would condense or form larger ones."], "values": [{"quantity": "energy to take up the last ligand from its acid", "definition": "[the surface with 1 Br on its Al atom and 1 F fewer] + HBr → [the surface with 2 Br on its Al atom and 2 F fewer] + HF", "eV": {"r²SCAN+rVV10": 0.51, "HSE06-D3(BJ)": 0.26, "rev-vdW-DF2": 0.47, "RPBE": 0.53, "ωB97M-V": 0.45, "r²SCAN+rVV10 on a finer k-mesh": 0.51}, "agreement": "The 4 methods with dispersion agree on the sign, and span 0.25 eV, or 49% of r²SCAN+rVV10's value. RPBE, without dispersion, has the same sign as r²SCAN+rVV10."}, {"quantity": "energy for the atom to leave with its ligands", "definition": "[the surface with 2 Br on its Al atom and 2 F fewer] → [the surface without its Al atom and 3 F] + AlFBr₂", "eV": {"r²SCAN+rVV10": 4.22, "HSE06-D3(BJ)": 4.36, "rev-vdW-DF2": 3.78, "RPBE": 2.6, "ωB97M-V": 4.13, "r²SCAN+rVV10 on a finer k-mesh": 4.22}, "agreement": "The 4 methods with dispersion agree on the sign, and span 0.58 eV, or 14% of r²SCAN+rVV10's value. RPBE, without dispersion, has the same sign as r²SCAN+rVV10."}, {"quantity": "energy for the atom to leave as its plain halide", "definition": "[the starting surface] → [the surface without its Al atom and 3 F] + AlF₃", "eV": {"r²SCAN+rVV10": 4.46, "HSE06-D3(BJ)": 4.29, "rev-vdW-DF2": 3.89, "RPBE": 2.86, "ωB97M-V": 4.3, "r²SCAN+rVV10 on a finer k-mesh": 4.46}, "agreement": "The 4 methods with dispersion agree on the sign, and span 0.57 eV, or 13% of r²SCAN+rVV10's value. RPBE, without dispersion, has the same sign as r²SCAN+rVV10."}, {"quantity": "energy of the whole removal from this site", "definition": "[the starting surface] + 2 HBr → [the surface without its Al atom and 3 F] + AlFBr₂ + 2 HF", "eV": {"r²SCAN+rVV10": 4.89, "HSE06-D3(BJ)": 4.56, "rev-vdW-DF2": 4.38, "RPBE": 3.25, "ωB97M-V": 4.74, "r²SCAN+rVV10 on a finer k-mesh": 4.89}, "agreement": "The 4 methods with dispersion agree on the sign, and span 0.51 eV, or 10% of r²SCAN+rVV10's value. RPBE, without dispersion, has the same sign as r²SCAN+rVV10."}, {"quantity": "dimerisation energy of the product", "definition": "2 AlFBr₂ → (AlFBr₂)₂", "eV": {"r²SCAN+rVV10": -2.03, "HSE06-D3(BJ)": -1.92, "rev-vdW-DF2": -1.73, "RPBE": -1.34, "ωB97M-V": -1.95, "r²SCAN+rVV10 on a finer k-mesh": -2.03}, "agreement": "The 4 methods with dispersion agree on the sign, and span 0.30 eV, or 15% of r²SCAN+rVV10's value. RPBE, without dispersion, has the same sign as r²SCAN+rVV10."}, {"quantity": "energy to take up the last ligand from another reagent", "definition": "[the surface with 1 Br on its Al atom and 1 F fewer] + SiBr₄ → [the surface with 2 Br on its Al atom and 2 F fewer] + SiFBr₃", "eV": {"r²SCAN+rVV10": -0.04, "HSE06-D3(BJ)": -0.15, "rev-vdW-DF2": -0.01, "RPBE": 0.08, "ωB97M-V": -0.08, "r²SCAN+rVV10 on a finer k-mesh": -0.04}, "agreement": "The 4 methods with dispersion agree on the sign, and span 0.14 eV. RPBE, without dispersion, has the opposite sign to r²SCAN+rVV10."}, {"quantity": "energy of the whole removal from this site by that reagent", "definition": "[the starting surface] + 2 SiBr₄ → [the surface without its Al atom and 3 F] + AlFBr₂ + 2 SiFBr₃", "eV": {"r²SCAN+rVV10": 3.8, "HSE06-D3(BJ)": 3.75, "rev-vdW-DF2": 3.42, "RPBE": 2.34, "ωB97M-V": 3.67, "r²SCAN+rVV10 on a finer k-mesh": 3.8}, "agreement": "The 4 methods with dispersion agree on the sign, and span 0.38 eV, or 10% of r²SCAN+rVV10's value. RPBE, without dispersion, has the same sign as r²SCAN+rVV10."}], "states": {"about": "All of these are r²SCAN+rVV10's, unless a key names another method. An atom's number is its place in the cell, and a bonded neighbour is any atom within about 1.3 times the sum of the covalent radii. A slab's gap and edges are those of the whole thin slab at its k-points, surface states and underside included, so they aren't the material's own. Where a molecule has no bound empty level, its LUMO is a state of its box. The dipole is the whole cell's, and is positive where its positive end is on top. Numbers differ from state to state. Positions are those of the reacting atom, its ligands and their bonded neighbours, or of the atoms around a vacancy, with the vacuum along +z.", "each": [{"state": "the starting surface", "formula": "Al₅₆O₇₀F₂₈", "other_starts_relaxed_by_dft_lie_higher_by_eV": [0.2, 0.27, 0.4, 0.97], "bonded_neighbours_Å": {"Al144": "F136 1.73, F149 1.85, F150 1.91, O127 1.89, O125 1.92, O121 1.93"}, "bonds_that_tie_it_to_the_surface_Å": {"Al144": [1.73, 1.85, 1.89, 1.91, 1.92, 1.93]}, "bader_charges_e": {"Al144": 2.62}, "gap_eV": {"r²SCAN+rVV10": 5.84, "HSE06-D3(BJ)": 6.89}, "band_edges_from_the_vacuum_eV": {"r²SCAN+rVV10": {"highest_filled": -8.89, "lowest_empty": -3.05}, "HSE06-D3(BJ)": {"highest_filled": -9.8, "lowest_empty": -2.9}}, "dipole_e_Å": 0.89, "positions_Å": "O121 10.51 3.51 14.92; O125 9.64 1.13 14.73; O127 12.09 1.51 14.76; F136 9.49 2.67 16.96; Al144 10.77 1.96 16.04; F149 10.54 0.27 16.77; F150 12.40 2.51 16.88"}, {"state": "the surface with 1 Br on its Al atom and 1 F fewer", "formula": "Al₅₆O₇₀BrF₂₇", "other_starts_relaxed_by_dft_lie_higher_by_eV": [0.39, 0.45, 0.49, 1.01, 1.01], "bonded_neighbours_Å": {"Al144": "F136 1.73, F151 1.90, O127 1.86, O125 1.91, O121 1.93, Br154 2.60"}, "bonds_that_tie_it_to_the_surface_Å": {"Al144": [1.73, 1.86, 1.9, 1.91, 1.93]}, "ligands'_bonds_to_metal_atoms_Å": ["Br: Br154–Al144 2.60, Br154–Al145 2.33"], "rise_from_its_starting_place_Å": 0.01, "bader_charges_e": {"Al144": 2.59, "Br154": -0.76}, "gap_eV": {"r²SCAN+rVV10": 6.02, "HSE06-D3(BJ)": 7.05}, "dipole_e_Å": 1.07}, {"state": "the surface with 2 Br on its Al atom and 2 F fewer", "formula": "Al₅₆O₇₀Br₂F₂₆", "other_starts_relaxed_by_dft_lie_higher_by_eV": [0.23, 0.41, 2.04, 2.04, 2.04], "bonded_neighbours_Å": {"Al144": "F136 1.74, O127 1.86, O121 1.90, O125 1.91, Br154 2.62, Br153 2.64"}, "bonds_that_tie_it_to_the_surface_Å": {"Al144": [1.74, 1.86, 1.9, 1.91]}, "ligands'_bonds_to_metal_atoms_Å": ["Br: Br153–Al144 2.64, Br153–Al145 2.33", "Br: Br154–Al143 2.32, Br154–Al144 2.62"], "rise_from_its_starting_place_Å": 0.02, "bader_charges_e": {"Al144": 2.56, "Br153": -0.77, "Br154": -0.78, "sum over the ligands": -1.55}, "gap_eV": {"r²SCAN+rVV10": 5.99, "HSE06-D3(BJ)": 6.94}, "band_edges_from_the_vacuum_eV": {"r²SCAN+rVV10": {"highest_filled": -8.72, "lowest_empty": -2.74}, "HSE06-D3(BJ)": {"highest_filled": -9.53, "lowest_empty": -2.59}}, "dipole_e_Å": 1.09, "positions_Å": "O121 10.53 3.50 14.92; O125 9.66 1.11 14.80; O127 12.11 1.46 14.87; F136 9.52 2.76 16.98; Al143 9.84 -0.62 15.31; Al144 10.79 2.01 16.06; Al145 13.74 1.38 15.65; Br153 12.91 2.38 17.59; Br154 10.35 -0.12 17.52"}, {"state": "HBr", "formula": "HBr", "bonded_neighbours_Å": {"H1": "Br2 1.42"}, "bader_charges_e": {"H1": 0.13, "Br2": -0.13}}, {"state": "HF", "formula": "HF", "bonded_neighbours_Å": {"H1": "F2 0.92"}, "bader_charges_e": {"H1": 0.72, "F2": -0.72}}, {"state": "the surface without its Al atom and 3 F", "formula": "Al₅₅O₇₀F₂₅", "other_starts_relaxed_by_dft_lie_higher_by_eV": [0.55, 0.56, 0.66, 0.76, 0.76, 0.93], "bonded_neighbours_Å": {"O125": "Al143 1.69, Al119 1.81, Al106 1.92", "O127": "Al144 1.74, Al113 1.78, Al106 1.87", "O121": "Al141 1.74, Al117 1.78, Al106 1.86", "Al141": "F147 1.64, F134 1.88, O133 1.74, O121 1.74", "Al143": "O125 1.69, O120 1.70, O129 1.71", "F148": "Al144 1.64", "Al119": "O133 1.77, O125 1.81, O88 1.90, O101 1.94, O98 2.00, F136 1.81", "F136": "Al119 1.81, Al110 1.83"}, "gap_eV": {"r²SCAN+rVV10": 5.66, "HSE06-D3(BJ)": 6.65}, "dipole_e_Å": 0.97, "positions_Å": "Al119 8.04 1.61 13.92; O121 10.47 3.60 14.77; O125 9.54 1.13 14.81; O127 12.18 1.55 14.78; F136 6.96 0.37 14.67; Al141 8.96 3.99 15.53; Al143 9.84 -0.53 15.00; F148 13.44 2.67 17.14"}, {"state": "AlFBr₂", "formula": "AlBr₂F", "bonded_neighbours_Å": {"Al1": "F2 1.63, Br4 2.22, Br3 2.22"}, "bader_charges_e": {"Al1": 2.44, "F2": -0.88, "Br3": -0.78, "Br4": -0.78}, "homo_lumo_gap_eV": {"r²SCAN+rVV10": 5.91, "HSE06-D3(BJ)": 6.46}, "positions_Å": "Al1 8.28 8.24 7.87; F2 8.94 8.61 6.42; Br3 7.07 6.40 8.06; Br4 8.64 9.60 9.58"}, {"state": "AlF₃", "formula": "AlF₃", "bonded_neighbours_Å": {"Al1": "F4 1.63, F3 1.63, F2 1.63"}, "bader_charges_e": {"Al1": 2.6, "F4": -0.87}}, {"state": "(AlFBr₂)₂", "formula": "Al₂Br₄F₂", "bonded_neighbours_Å": {"Al1": "F6 1.81, F2 1.81, Br3 2.22, Br4 2.22", "Al5": "F2 1.81, F6 1.81, Br7 2.22, Br8 2.22"}, "bader_charges_e": {"Al1": 2.48, "Al5": 2.48, "F6": -0.91, "Br8": -0.78}}, {"state": "SiBr₄", "formula": "SiBr₄", "bonded_neighbours_Å": {"Si1": "Br4 2.19, Br3 2.19, Br5 2.19, Br2 2.19"}, "bader_charges_e": {"Si1": 2.72, "Br5": -0.68}}, {"state": "SiFBr₃", "formula": "SiBr₃F", "bonded_neighbours_Å": {"Si1": "F2 1.58, Br3 2.18, Br4 2.18, Br5 2.18"}, "bader_charges_e": {"Si1": 2.94, "F2": -0.86, "Br5": -0.69}}]}, "run_times": ["r²SCAN+rVV10 relaxation in our DFT code, with the learned potential PET-MAD choosing the steps, 32 runs (150 to 154 atoms): 52 to 509 s each on 16 vCPUs (AMD EPYC, AMD EPYC 9755, Intel Xeon, Intel Xeon 6975P-C).", "r²SCAN+rVV10 single point in our DFT code, with a search for lower electronic states, 36 runs (150 to 154 atoms): 54 to 349 s each on 16 vCPUs (AMD EPYC, AMD EPYC 9755, Intel Xeon, Intel Xeon 6975P-C).", "search for low forms with the learned potential PET-MAD and D3(BJ), 12 runs (150 to 154 atoms): 702 to 7,473 s each on 16 vCPUs (AMD EPYC, Intel Xeon).", "search for low forms with the learned potential PET-MAD and D3(BJ), 2 runs (154 atoms): 2,964 to 3,187 s each on 32 vCPUs (AMD EPYC, Intel Xeon).", "rev-vdW-DF2 single point in our DFT code, with a search for lower electronic states, 5 runs (150 to 154 atoms): 54 to 110 s each on 16 vCPUs (AMD EPYC, AMD EPYC 9755).", "RPBE single point in our DFT code, with a search for lower electronic states, 5 runs (150 to 154 atoms): 62 to 123 s each on 16 vCPUs (AMD EPYC 9755, Intel Xeon).", "HSE06-D3(BJ) single point in our DFT code, with a search for lower electronic states, 5 runs (150 to 154 atoms): 13 to 21 s each on one H100.", "ωB97M-V single point in our DFT code, with a search for lower electronic states, 5 runs (150 to 154 atoms): 29 to 39 s each on one H100.", "search for a molecule's low forms with the learned potential OrbMol-v2, 7 runs (2 to 7 atoms): 8 to 21 s each on 8 vCPUs (AMD EPYC, Intel Xeon).", "r²SCAN+rVV10 relaxation of a molecule in our DFT code, with the learned potential OrbMol-v2 choosing the steps, 7 runs (2 to 8 atoms): 12 to 32 s each on 16 vCPUs (AMD EPYC).", "r²SCAN+rVV10 single point of a molecule in our DFT code, with a search for lower electronic states, 12 runs (2 to 5 atoms): 27 to 76 s each on 8 vCPUs (AMD EPYC, Intel Xeon).", "rev-vdW-DF2 single point of a molecule in our DFT code, with a search for lower electronic states, 6 runs (2 to 5 atoms): 18 to 45 s each on 8 vCPUs (AMD EPYC).", "RPBE single point of a molecule in our DFT code, with a search for lower electronic states, 6 runs (2 to 5 atoms): 9 to 19 s each on 8 vCPUs (AMD EPYC).", "HSE06-D3(BJ) single point of a molecule in our DFT code, with a search for lower electronic states, 4 runs (2 to 4 atoms): 19 to 47 s each on 8 vCPUs (AMD EPYC).", "ωB97M-V single point of a molecule in our DFT code, with a search for lower electronic states, 4 runs (2 to 4 atoms): 59 to 135 s each on 8 vCPUs (AMD EPYC, Intel Xeon).", "r²SCAN+rVV10 single point of a molecule in our DFT code, with a search for lower electronic states, 2 runs (8 atoms): 63 to 97 s each on 16 vCPUs (AMD EPYC, Intel Xeon).", "rev-vdW-DF2 single point of a molecule in our DFT code, with a search for lower electronic states (8 atoms): 29 s on 16 vCPUs (AMD EPYC).", "RPBE single point of a molecule in our DFT code, with a search for lower electronic states (8 atoms): 24 s on 16 vCPUs (AMD EPYC).", "HSE06-D3(BJ) single point of a molecule in our DFT code, with a search for lower electronic states, 3 runs (5 to 8 atoms): 8 to 11 s each on one H200.", "ωB97M-V single point of a molecule in our DFT code, with a search for lower electronic states, 2 runs (5 to 8 atoms): 14 to 17 s each on one H200.", "ωB97M-V single point of a molecule in our DFT code, with a search for lower electronic states (5 atoms): 17 s on one H100."]}